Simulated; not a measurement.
{"material": "amorphous Ge₃₄Se₄₆Te₂₀", "nominal_atomic_percent": {"Ge": 34.0, "Se": 46.0, "Te": 20.0}, "how_its_cells_were_made": "A learned potential (a NEP) cooled 6 melts of about 100 atoms (starting temperature 1200 K) at 0.7 K/ps, under 0.3 GPa, and another, PET-MAD, annealed them. VASP, in r²SCAN+rVV10 without spin, then relaxed each glass's atoms and volume at 0 K. The melts were cooled under a load, which was chosen to bring six trial glasses near their measured densities. So fast a quench leaves more disorder than a real glass has, and the composition may really crystallise or unmix.", "cell": "Number 2 of 6. One cell's values scatter about the glass's.", "atoms_in_the_cell": {"Ge": 34, "Se": 46, "Te": 20}, "structure": {"method": "A learned potential's quench, last relaxed in r²SCAN+rVV10 by our DFT code.", "cubic_cell_side_angstrom": 14.757, "positions_angstrom": {"Ge": [[5.39, 13.91, 12.59], [0.71, 7.81, 0.65], [13.3, 5.36, 13.79], [3.1, 8.4, 6.34], [12.16, 14.12, 2.88], [1.76, 2.43, 8.55], [12.57, 13.14, 7.79], [10.08, 5.31, 2.8], [10.12, 6.06, 14.14], [8.19, 5.31, 11.14], [3.04, 13.56, 0.55], [0.9, 11.16, 12.15], [14.53, 0.17, 6.06], [13.04, 12.58, 14.43], [7.22, 14.69, 9.34], [2.62, 8.09, 3.78], [14.12, 7.49, 6.35], [11.43, 3.96, 11.33], [5.52, 7.71, 11.28], [1.99, 4.6, 13.79], [14.7, 2.38, 11.09], [9.28, 12.96, 3.28], [6.84, 14.02, 1.06], [1.57, 11.53, 0.97], [3.73, 10.05, 9.7], [9.36, 12.32, 8.95], [4.99, 1.66, 7.15], [4.45, 0.6, 3.72], [5.5, 4.88, 13.47], [11.61, 7.84, 8.59], [12.17, 11.12, 11.19], [0.15, 5.8, 2.52], [3.15, 5.15, 1.17], [10.47, 6.19, 5.84]], "Se": [[9.37, 7.42, 7.5], [1.25, 2.04, 6.25], [12.4, 1.83, 10.89], [5.25, 0.39, 10.58], [11.42, 11.88, 3.35], [3.64, 4.35, 12.11], [8.48, 5.81, 1.09], [12.56, 0.7, 7.25], [3.09, 14.23, 13.04], [0.59, 4.18, 9.69], [10.54, 12.27, 6.9], [5.33, 4.27, 0.99], [12.92, 5.72, 11.31], [14.01, 11.25, 1.38], [3.17, 7.5, 1.0], [7.03, 12.49, 8.39], [6.75, 0.63, 3.0], [0.04, 7.85, 4.01], [4.01, 14.3, 7.55], [7.29, 3.67, 12.58], [11.2, 11.62, 13.29], [5.09, 12.38, 1.11], [11.03, 7.27, 3.79], [7.31, 1.58, 7.62], [8.75, 12.68, 0.97], [4.68, 2.58, 5.0], [12.67, 9.29, 6.77], [6.74, 0.61, 13.89], [12.26, 14.64, 0.52], [3.92, 10.44, 7.39], [6.51, 6.22, 9.73], [12.71, 13.21, 10.19], [9.63, 4.0, 9.77], [11.71, 3.81, 1.87], [2.2, 4.59, 3.23], [2.16, 10.08, 13.87], [2.29, 11.83, 10.32], [10.69, 3.78, 13.59], [5.88, 7.24, 13.55], [4.01, 3.22, 8.63], [14.0, 9.61, 11.39], [0.03, 13.24, 12.96], [0.76, 6.59, 13.23], [3.23, 7.9, 10.6], [1.17, 0.64, 10.0], [9.3, 7.11, 12.18]], "Te": [[12.66, 5.43, 7.12], [13.41, 4.0, 3.7], [8.19, 9.87, 5.69], [2.92, 1.13, 1.68], [12.02, 7.62, 0.05], [0.07, 12.43, 6.75], [1.39, 7.15, 7.91], [6.48, 8.09, 4.37], [7.26, 12.29, 4.73], [5.89, 11.36, 13.15], [10.1, 0.64, 3.74], [9.56, 14.47, 10.4], [0.4, 2.54, 13.69], [14.52, 0.13, 3.45], [9.01, 4.27, 4.92], [6.32, 10.15, 10.58], [10.07, 10.03, 10.1], [5.16, 6.74, 6.32], [2.62, 10.75, 3.19], [3.5, 13.4, 5.19]]}}, "density": {"method": "The volume that VASP's r²SCAN+rVV10 gave after the learned potential's quench.", "known_error": "It was about 4% under the measured density in 32 chalcogenide glasses and films.", "g_per_cm3": 4.47}, "thermal_conductivity": {"method": "Calculated by the harmonic theory of Allen and Feldman, in r²SCAN+rVV10 without spin, by our plane-wave PAW DFT code. That relaxed the cell's atoms again at its volume, to 0.003 eV/Å, and found its force constants by perturbation theory, at 300 eV and Γ. They were interpolated to 4×4×4 wavevectors, with the long-ranged forces of the Born charges. A mode's diffusivity sums its couplings to the others by the heat flux, and we gave that sum's delta function a Gaussian's standard deviation of 0.38 meV, which is four spacings of the lower half of the modes. The modes have Bose–Einstein statistics, and the structure is frozen at every temperature. Anharmonicity, the long free paths of sound waves, any electrons' heat and a film's interfaces are left out.", "known_error": "It usually reads low, and it failed its check on changes. For about 35 chalcogenide glasses and films at room temperature, it gave a median of about 0.75 of the measured value, and 0.6 to 1.15 for eight in ten. Most bulk selenides read about 0.7, as did Ge₂Sb₂Te₅, the best-measured film, while one laboratory's films and two Te-rich glasses mostly read high. It followed the changes among bulk Ge–Ga–Se glasses, but among like tellurides it did worse than assuming none. Other temperatures are unchecked, and many such glasses soften or crystallise below 600 K.", "at_300_k_w_per_m_k": 0.142, "along_x_y_and_z_at_300_k_w_per_m_k": [0.182, 0.0804, 0.163], "by_temperature_w_per_m_k": {"100 K": 0.127, "150 K": 0.135, "200 K": 0.139, "250 K": 0.141, "300 K": 0.142, "400 K": 0.143, "500 K": 0.143, "600 K": 0.144}}, "dielectric_response": {"method": "Perturbation theory in r²SCAN+rVV10 by our DFT code, on one shifted k-point, with the ions' part from the harmonic modes at Γ. One soft mode can dominate that part in a cell.", "known_error": "These weren't checked against measurements, and defect levels in a quenched cell's gap can inflate them. In 99 chalcogenide cells the electronic constant was a median 6% above that of a method in VASP, and the static one 9%. In this cell, the program warned that the k-points may be too few for this response.", "electronic_dielectric_constant": 7.62, "static_dielectric_constant": 10.9, "mean_born_charges_e": {"Ge": 2.21, "Se": -1.37, "Te": -0.59}}, "run_times": ["r²SCAN+rVV10 relaxation, perturbation theory with a field and Allen–Feldman sums in our DFT code (100 atoms): 1,162 s on 16 vCPUs (AMD EPYC)."]}